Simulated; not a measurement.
{"formula": "Sr6Ni2RuO12", "space_group": "C2/m", "property": "plasma frequency and Fermi velocity", "method": {"name": "r²SCAN+U (U = 2.4 eV on Ni)", "program": "The DFT code and BoltzTraP2 26.3.1", "known_error": "In our tests on 28 metals, its plasma frequencies missed the measured ones by 13% in the median and were mostly too high, most of all in the magnets Fe and FeSn, at 1.7 and 2.6 times the measured."}, "notes": ["BoltzTraP2 interpolated the bands from 13394 irreducible k-points. The sums over the Fermi surface are at 300 K, without spin–orbit coupling. The plasma frequency is Drude's, unscreened. All electrons are taken to have one mean free path λ, which isn't calculated. Correlations that make electrons heavier are left out.", "These figures depend on the U, and this method can leave a real Mott insulator metallic.", "These are the figures of the magnetic order that is given, and can change much with that order.", "The remaining notes are on the crystal's structure and ground state.", "r²SCAN+U can choose the wrong magnetic order, or give one to a crystal that really has none."], "caution": "The crystal's structure or ground state is in some doubt; see the notes after the results.", "structure": {"cell": {"a": 16.412, "b": 5.445, "c": 6.787, "beta": 113.7}, "sites": [["Sr", "4i", 0.1246, 0, 0.7183], ["Sr", "4i", 0.2189, 0, 0.2855], ["Sr", "4i", 0.4515, 0, 0.7078], ["Ni", "4i", 0.3324, 0, 0.9997], ["Ru", "2a", 0, 0, 0], ["O", "4e", 0.25, 0.25, 0], ["O", "4i", 0.0537, 0, 0.3189], ["O", "4i", 0.2818, 0, 0.6859], ["O", "4i", 0.3859, 0, 0.3141], ["O", "8j", 0.0815, 0.248, 0.9995]], "relaxed_in": "r²SCAN+U (U = 2.4 eV on Ni)", "starting_structure": "a guess, made by putting other elements into another crystal's structure, and relaxing or resizing it with learned potentials"}, "values": {"plasma_frequency_eV": 1.0, "rms_fermi_velocity_1e5_m_per_s": 1.37, "resistivity_times_mean_free_path_1e-16_ohm_m2": 93.1, "lowest_plasma_frequency_eV": 0.36, "highest_plasma_frequency_eV": 1.48, "resistivity_times_mean_free_path_along_best_axis_1e-16_ohm_m2": 49.5, "resistivity_times_mean_free_path_along_worst_axis_1e-16_ohm_m2": 249, "spin_polarisation_of_current_percent": 100}, "ground_state": {"method": "r²SCAN+U", "program": "dft", "energy_above_hull_meV_per_atom": 1, "magnetic_order": "ferromagnetic", "kind_of_order_is_decided_in_this_method": false}, "notes_on_the_results": {"notes": ["The plasma frequency is 1.48 eV along b, 0.83 along a and 0.36 normal to the ab plane, with a root mean square of 1.00.", "The resistivity times λ is 49.5 × 10⁻¹⁶ Ω m² along b, 125 at 6° from a and 249 at 6° from the normal to the ab plane, with a harmonic mean of 93.1.", "The mean plasma frequency is 1.00 eV for the majority spin and 0.00 eV for the minority spin, which add in squares. In these sums the two spins have 0.27 and 0.00 states per eV and atom. With one relaxation time, the current's spin polarisation is 100%, in favour of the majority spin.", "The remaining notes are on the crystal's structure and ground state.", "The magnetic order is undecided, since the lowest states are too close to rank with confidence.", "The crystal comes out as a metal with its U, which suits insulators: a U favours moments, and an order of charges or orbitals that would open a gap can be missed.", "The ground state leaves out spin–orbit coupling, which is strong on Ru, and can change or remove the moments, and with them the order and any gap."]}, "run_times": {"this_property": ["r²SCAN+U single point with band energies, 50 runs (21 atoms, 360 k-points, spin-polarised): from 55 s (bands at 88 k-points) to 2.2 min (bands at 496 k-points) on 16 vCPUs (AMD EPYC), summing to 80 min.", "BoltzTraP2, band interpolation and Boltzmann transport, 4 runs (21 atoms, 8 bands): from 4 s (216 irreducible k-points) to 19 s (1,566 irreducible k-points) on 4 vCPUs (AMD EPYC), summing to 33 s.", "BoltzTraP2, band interpolation and Boltzmann transport, 2 runs (21 atoms, 8 bands): 78 s (4,734 irreducible k-points) and 9.2 min (13,394 irreducible k-points) on 32 vCPUs (Intel Xeon).", "Together these used 27 vCPU-hours."]}}